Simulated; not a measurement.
{"series": "Dopants on 3.12% of the As sites of AlAs (6.8×10²⁰ cm⁻³)", "what_changes": "the dopant", "about": "These values are gathered from the members' own records, and the series may have further members that aren't given here. A pair of members is compared in the methods that have both. The methods disagree on it if two put it in opposite orders, each by more than any stated margin, and it's otherwise too close to tell if one is within that margin. Signs are counted likewise. A percentage is null where the mean size is within the margin. Agreement between methods doesn't show that they're right.", "quantities": [{"quantity": "free electrons for each dopant, with holes negative", "methods_and_checks": ["Plane-wave PAW calculations in VASP 6.6.1 (our patched build) of ordered supercells with the undoped lattice, on r²SCAN's structures (with rVV10 in a layered host), with no spin–orbit coupling. Our own script unfolds their bands onto the host's."], "members": [{"member": "C", "HSE06": -1.0, "r²SCAN": -1.0, "TASK": -1.0, "LAK": -1.0}, {"member": "O", "note": "It lowers its site's symmetry to the point group 3m. In HSE06, r²SCAN, TASK and LAK it has a moment. In TASK a band edge isn't well defined. In HSE06, r²SCAN and LAK other states lie between the host's edges, so the cell's own gap is narrower.", "HSE06": 0.0, "r²SCAN": 0.0, "TASK": 0.0, "LAK": 0.0}, {"member": "Si", "note": "In TASK and LAK it mixes so much with the band that its mass is rough.", "HSE06": -1.0, "r²SCAN": -1.0, "TASK": -1.0, "LAK": -1.0}, {"member": "S", "HSE06": 1.0, "r²SCAN": 1.0, "TASK": 1.0, "LAK": 1.0}, {"member": "Ge", "note": "In HSE06 it has a moment. In HSE06, r²SCAN, TASK and LAK it mixes so much with the band that its mass is rough.", "HSE06": -1.0, "r²SCAN": -1.0, "TASK": -1.0, "LAK": -1.0}, {"member": "Se", "HSE06": 1.0, "r²SCAN": 1.0, "TASK": 1.0, "LAK": 1.0}, {"member": "Te", "HSE06": 1.0, "r²SCAN": 1.0, "TASK": 1.0, "LAK": 1.0}], "agreement": {"margin": 0.15, "all methods": {"on_each_member's_sign": {"agree": 6, "disagree": 0, "too_close_to_tell": 1}, "on_each_pair's_order": {"agree": 15, "disagree": 0, "too_close_to_tell": 6}}, "r²SCAN against HSE06": {"on_each_member's_sign": {"agree": 6, "disagree": 0, "too_close_to_tell": 1}, "on_each_pair's_order": {"agree": 15, "disagree": 0, "too_close_to_tell": 6}, "mean_difference": 0.0, "mean_absolute_difference_as_percent_of_the_mean_size": 0.0, "mean_absolute_difference_in_changes_between_members_as_percent_of_their_mean_size": 0.0}, "TASK against HSE06": {"on_each_member's_sign": {"agree": 6, "disagree": 0, "too_close_to_tell": 1}, "on_each_pair's_order": {"agree": 15, "disagree": 0, "too_close_to_tell": 6}, "mean_difference": 0.0, "mean_absolute_difference_as_percent_of_the_mean_size": 0.0, "mean_absolute_difference_in_changes_between_members_as_percent_of_their_mean_size": 0.0}, "LAK against HSE06": {"on_each_member's_sign": {"agree": 6, "disagree": 0, "too_close_to_tell": 1}, "on_each_pair's_order": {"agree": 15, "disagree": 0, "too_close_to_tell": 6}, "mean_difference": 0.0, "mean_absolute_difference_as_percent_of_the_mean_size": 0.0, "mean_absolute_difference_in_changes_between_members_as_percent_of_their_mean_size": 0.0}}}, {"quantity": "the change in the gap between the host's band edges, at the undoped lattice, in eV", "methods_and_checks": ["Plane-wave PAW calculations in VASP 6.6.1 (our patched build) of ordered supercells with the undoped lattice, on r²SCAN's structures (with rVV10 in a layered host), with no spin–orbit coupling. Our own script unfolds their bands onto the host's. None of these functionals has the carriers' dynamical screening, which narrows a real doped crystal's gap, and only the hybrid has part of their exchange. The gap's narrowing by carriers missed our check: for Si in β-Ga₂O₃ and Zn in GaAs, HSE06 gave only about 12% of that inferred from measurements, and the meta-GGAs about 5%. For 11 isovalent dopants in tetrahedral hosts and In₂O₃, HSE06's change of gap, with the lattice free, always had the measured sign, and a median error of 0.02 eV, or 18% (15 to 34% in the meta-GGAs). It missed our check on the differences between one host's dopants. The array's shape matters. For 147 dopants in two shapes of cell, scaled to one concentration, r²SCAN's change of gap differed by a median of 0.012 eV (28% of it), and for one in ten by over 0.04 eV, or more than its own size. The edges are the host's own, at Γ and at X, and each is the mean of any states that the dopant splits, at one k-point of the cell. Its own states, a split-off one or another valley may lie further into the gap."], "members": [{"member": "C", "HSE06": -0.053, "r²SCAN": -0.031, "TASK": -0.036, "LAK": -0.031}, {"member": "O", "note": "It lowers its site's symmetry to the point group 3m. In HSE06, r²SCAN, TASK and LAK it has a moment. In TASK a band edge isn't well defined. In HSE06, r²SCAN and LAK other states lie between the host's edges, so the cell's own gap is narrower.", "HSE06": 0.089, "r²SCAN": 0.086, "LAK": 0.076}, {"member": "Si", "note": "In TASK and LAK it mixes so much with the band that its mass is rough.", "HSE06": -0.143, "r²SCAN": -0.123, "TASK": -0.151, "LAK": -0.126}, {"member": "S", "HSE06": -0.008, "r²SCAN": 0.009, "TASK": -0.027, "LAK": 0.014}, {"member": "Ge", "note": "In HSE06 it has a moment. In HSE06, r²SCAN, TASK and LAK it mixes so much with the band that its mass is rough.", "HSE06": -0.164, "r²SCAN": -0.144, "TASK": -0.173, "LAK": -0.157}, {"member": "Se", "HSE06": -0.005, "r²SCAN": 0.014, "TASK": -0.021, "LAK": 0.019}, {"member": "Te", "HSE06": -0.023, "r²SCAN": -0.001, "TASK": -0.041, "LAK": 0.001}], "agreement": {"margin": 0.01, "all methods": {"on_each_member's_sign": {"agree": 4, "disagree": 2, "too_close_to_tell": 1}, "on_each_pair's_order": {"agree": 17, "disagree": 0, "too_close_to_tell": 4}}, "r²SCAN against HSE06": {"on_each_member's_sign": {"agree": 4, "disagree": 0, "too_close_to_tell": 3}, "on_each_pair's_order": {"agree": 19, "disagree": 0, "too_close_to_tell": 2}, "mean_difference": 0.0167, "mean_absolute_difference_as_percent_of_the_mean_size": 25.4, "mean_absolute_difference_in_changes_between_members_as_percent_of_their_mean_size": 8.0}, "LAK against HSE06": {"on_each_member's_sign": {"agree": 4, "disagree": 0, "too_close_to_tell": 3}, "on_each_pair's_order": {"agree": 20, "disagree": 0, "too_close_to_tell": 1}, "mean_difference": 0.0147, "mean_absolute_difference_as_percent_of_the_mean_size": 26.6, "mean_absolute_difference_in_changes_between_members_as_percent_of_their_mean_size": 13.9}, "TASK against HSE06": {"on_each_member's_sign": {"agree": 4, "disagree": 0, "too_close_to_tell": 2}, "on_each_pair's_order": {"agree": 12, "disagree": 0, "too_close_to_tell": 3}, "mean_difference": -0.00883, "mean_absolute_difference_as_percent_of_the_mean_size": 22.0, "mean_absolute_difference_in_changes_between_members_as_percent_of_their_mean_size": 17.6}}}, {"quantity": "the change in the gap once the lattice is free, in eV", "methods_and_checks": ["Plane-wave PAW calculations in VASP 6.6.1 (our patched build) of ordered supercells with the undoped lattice, on r²SCAN's structures (with rVV10 in a layered host), with no spin–orbit coupling. Our own script unfolds their bands onto the host's. None of these functionals has the carriers' dynamical screening, which narrows a real doped crystal's gap, and only the hybrid has part of their exchange. The gap's narrowing by carriers missed our check: for Si in β-Ga₂O₃ and Zn in GaAs, HSE06 gave only about 12% of that inferred from measurements, and the meta-GGAs about 5%. For 11 isovalent dopants in tetrahedral hosts and In₂O₃, HSE06's change of gap, with the lattice free, always had the measured sign, and a median error of 0.02 eV, or 18% (15 to 34% in the meta-GGAs). It missed our check on the differences between one host's dopants. The array's shape matters. For 147 dopants in two shapes of cell, scaled to one concentration, r²SCAN's change of gap differed by a median of 0.012 eV (28% of it), and for one in ten by over 0.04 eV, or more than its own size. The edges are the host's own, at Γ and at X, and each is the mean of any states that the dopant splits, at one k-point of the cell. Its own states, a split-off one or another valley may lie further into the gap. To that is added the undoped host's change of gap, in r²SCAN, under the strain that would free the doped cell."], "members": [{"member": "C", "HSE06": -0.082, "r²SCAN": -0.06, "TASK": -0.065, "LAK": -0.06}, {"member": "O", "note": "It lowers its site's symmetry to the point group 3m. In HSE06, r²SCAN, TASK and LAK it has a moment. In TASK a band edge isn't well defined. In HSE06, r²SCAN and LAK other states lie between the host's edges, so the cell's own gap is narrower.", "HSE06": 0.067, "r²SCAN": 0.064, "LAK": 0.054}, {"member": "Si", "note": "In TASK and LAK it mixes so much with the band that its mass is rough.", "HSE06": -0.141, "r²SCAN": -0.121, "TASK": -0.149, "LAK": -0.124}, {"member": "S", "HSE06": -0.016, "r²SCAN": 0.0, "TASK": -0.035, "LAK": 0.005}, {"member": "Ge", "note": "In HSE06 it has a moment. In HSE06, r²SCAN, TASK and LAK it mixes so much with the band that its mass is rough.", "HSE06": -0.16, "r²SCAN": -0.141, "TASK": -0.17, "LAK": -0.154}, {"member": "Se", "HSE06": -0.007, "r²SCAN": 0.013, "TASK": -0.022, "LAK": 0.017}, {"member": "Te", "HSE06": -0.014, "r²SCAN": 0.008, "TASK": -0.032, "LAK": 0.01}], "agreement": {"margin": 0.01, "all methods": {"on_each_member's_sign": {"agree": 4, "disagree": 1, "too_close_to_tell": 2}, "on_each_pair's_order": {"agree": 18, "disagree": 0, "too_close_to_tell": 3}}, "r²SCAN against HSE06": {"on_each_member's_sign": {"agree": 4, "disagree": 0, "too_close_to_tell": 3}, "on_each_pair's_order": {"agree": 18, "disagree": 0, "too_close_to_tell": 3}, "mean_difference": 0.0166, "mean_absolute_difference_as_percent_of_the_mean_size": 25.1, "mean_absolute_difference_in_changes_between_members_as_percent_of_their_mean_size": 8.7}, "LAK against HSE06": {"on_each_member's_sign": {"agree": 4, "disagree": 0, "too_close_to_tell": 3}, "on_each_pair's_order": {"agree": 18, "disagree": 0, "too_close_to_tell": 3}, "mean_difference": 0.0144, "mean_absolute_difference_as_percent_of_the_mean_size": 26.1, "mean_absolute_difference_in_changes_between_members_as_percent_of_their_mean_size": 14.9}, "TASK against HSE06": {"on_each_member's_sign": {"agree": 5, "disagree": 0, "too_close_to_tell": 1}, "on_each_pair's_order": {"agree": 12, "disagree": 0, "too_close_to_tell": 3}, "mean_difference": -0.00883, "mean_absolute_difference_as_percent_of_the_mean_size": 20.7, "mean_absolute_difference_in_changes_between_members_as_percent_of_their_mean_size": 17.7}}}, {"quantity": "the Fermi level's depth into the valence band, in eV", "methods_and_checks": ["Plane-wave PAW calculations in VASP 6.6.1 (our patched build) of ordered supercells with the undoped lattice, on r²SCAN's structures (with rVV10 in a layered host), with no spin–orbit coupling. Our own script unfolds their bands onto the host's. The rise of the absorption edge, or of the Fermi level over the valence edge, missed our check: for 10 donors in oxides and GaN, HSE06's was always above the measured one, by a median of 0.24 eV, or 82%, and the meta-GGAs' by 0.23 to 0.29 eV. It had the right order in 39 of the 41 pairs of one lab's samples that differ by over 0.05 eV. Between two shapes of cell, for 120 donors and acceptors in r²SCAN, the dopant's effect on the Fermi level differed by a median of 0.006 eV (2% of its depth), and for one in ten by over 0.04 eV (9%). Its effect on the mass differed by under 4% of the mass for nine in ten."], "members": [{"member": "C", "HSE06": 0.138, "r²SCAN": 0.129, "TASK": 0.129, "LAK": 0.131}, {"member": "Si", "note": "In TASK and LAK it mixes so much with the band that its mass is rough.", "HSE06": 0.126, "r²SCAN": 0.118, "TASK": 0.114, "LAK": 0.119}, {"member": "Ge", "note": "In HSE06 it has a moment. In HSE06, r²SCAN, TASK and LAK it mixes so much with the band that its mass is rough.", "HSE06": 0.102, "r²SCAN": 0.114, "TASK": 0.109, "LAK": 0.112}], "agreement": {"margin": 0.03, "all methods": {"on_each_member's_sign": {"agree": 3, "disagree": 0}, "on_each_pair's_order": {"agree": 0, "disagree": 0, "too_close_to_tell": 3}}, "r²SCAN against HSE06": {"on_each_member's_sign": {"agree": 3, "disagree": 0}, "on_each_pair's_order": {"agree": 0, "disagree": 0, "too_close_to_tell": 3}, "mean_difference": -0.00167, "mean_absolute_difference_as_percent_of_the_mean_size": 7.9, "mean_absolute_difference_in_changes_between_members_as_percent_of_their_mean_size": null}, "TASK against HSE06": {"on_each_member's_sign": {"agree": 3, "disagree": 0}, "on_each_pair's_order": {"agree": 0, "disagree": 0, "too_close_to_tell": 3}, "mean_difference": -0.00467, "mean_absolute_difference_as_percent_of_the_mean_size": 7.7, "mean_absolute_difference_in_changes_between_members_as_percent_of_their_mean_size": null}, "LAK against HSE06": {"on_each_member's_sign": {"agree": 3, "disagree": 0}, "on_each_pair's_order": {"agree": 0, "disagree": 0, "too_close_to_tell": 3}, "mean_difference": -0.00133, "mean_absolute_difference_as_percent_of_the_mean_size": 6.6, "mean_absolute_difference_in_changes_between_members_as_percent_of_their_mean_size": null}}}, {"quantity": "the holes' optical mass, in free electron masses", "methods_and_checks": ["Plane-wave PAW calculations in VASP 6.6.1 (our patched build) of ordered supercells with the undoped lattice, on r²SCAN's structures (with rVV10 in a layered host), with no spin–orbit coupling. Our own script unfolds their bands onto the host's. The masses missed our check against measured plasma energies: for 10 pairs of host and dopant, HSE06's median error was 32%, and the meta-GGAs' 19 to 34%. In HSE06, Mo in In₂O₃ got no mass, and counts as a miss. P in Ge was within 1%, Sn in In₂O₃ about 10% too light, C in GaAs 45% too heavy, and Nb in SrTiO₃ 65% too light. Two labs' masses for Al in ZnO themselves differ by a factor of 1.8. Between two shapes of cell, for 120 donors and acceptors in r²SCAN, the dopant's effect on the Fermi level differed by a median of 0.006 eV (2% of its depth), and for one in ten by over 0.04 eV (9%). Its effect on the mass differed by under 4% of the mass for nine in ten."], "members": [{"member": "C", "HSE06": 0.526, "r²SCAN": 0.552, "TASK": 0.555, "LAK": 0.57}, {"member": "Si", "note": "In TASK and LAK it mixes so much with the band that its mass is rough.", "HSE06": 0.519, "r²SCAN": 0.545, "TASK": 0.55, "LAK": 0.565}, {"member": "Ge", "note": "In HSE06 it has a moment. In HSE06, r²SCAN, TASK and LAK it mixes so much with the band that its mass is rough.", "HSE06": 0.529, "r²SCAN": 0.541, "TASK": 0.549, "LAK": 0.562}], "agreement": {"margin": 0.04, "all methods": {"on_each_member's_sign": {"agree": 3, "disagree": 0}, "on_each_pair's_order": {"agree": 0, "disagree": 0, "too_close_to_tell": 3}}, "r²SCAN against HSE06": {"on_each_member's_sign": {"agree": 3, "disagree": 0}, "on_each_pair's_order": {"agree": 0, "disagree": 0, "too_close_to_tell": 3}, "mean_difference": 0.0213, "mean_absolute_difference_as_percent_of_the_mean_size": 4.1, "mean_absolute_difference_in_changes_between_members_as_percent_of_their_mean_size": null}, "TASK against HSE06": {"on_each_member's_sign": {"agree": 3, "disagree": 0}, "on_each_pair's_order": {"agree": 0, "disagree": 0, "too_close_to_tell": 3}, "mean_difference": 0.0267, "mean_absolute_difference_as_percent_of_the_mean_size": 5.1, "mean_absolute_difference_in_changes_between_members_as_percent_of_their_mean_size": null}, "LAK against HSE06": {"on_each_member's_sign": {"agree": 3, "disagree": 0}, "on_each_pair's_order": {"agree": 0, "disagree": 0, "too_close_to_tell": 3}, "mean_difference": 0.041, "mean_absolute_difference_as_percent_of_the_mean_size": 7.8, "mean_absolute_difference_in_changes_between_members_as_percent_of_their_mean_size": null}}}, {"quantity": "the holes' optical mass over that of the undoped host's rigid bands with as many, less one, in %", "methods_and_checks": ["Plane-wave PAW calculations in VASP 6.6.1 (our patched build) of ordered supercells with the undoped lattice, on r²SCAN's structures (with rVV10 in a layered host), with no spin–orbit coupling. Our own script unfolds their bands onto the host's. Between two shapes of cell, for 120 donors and acceptors in r²SCAN, the dopant's effect on the Fermi level differed by a median of 0.006 eV (2% of its depth), and for one in ten by over 0.04 eV (9%). Its effect on the mass differed by under 4% of the mass for nine in ten."], "members": [{"member": "C", "HSE06": 1.0, "r²SCAN": 2.0, "TASK": 2.0, "LAK": 2.0}, {"member": "Si", "note": "In TASK and LAK it mixes so much with the band that its mass is rough.", "HSE06": -1.0, "r²SCAN": 0.0, "TASK": 1.0, "LAK": 1.0}, {"member": "Ge", "note": "In HSE06 it has a moment. In HSE06, r²SCAN, TASK and LAK it mixes so much with the band that its mass is rough.", "HSE06": 1.0, "r²SCAN": 0.0, "TASK": 1.0, "LAK": 0.0}], "agreement": {"margin": 8.0, "all methods": {"on_each_member's_sign": {"agree": 0, "disagree": 0, "too_close_to_tell": 3}, "on_each_pair's_order": {"agree": 0, "disagree": 0, "too_close_to_tell": 3}}, "r²SCAN against HSE06": {"on_each_member's_sign": {"agree": 0, "disagree": 0, "too_close_to_tell": 3}, "on_each_pair's_order": {"agree": 0, "disagree": 0, "too_close_to_tell": 3}, "mean_difference": 0.333, "mean_absolute_difference_as_percent_of_the_mean_size": null, "mean_absolute_difference_in_changes_between_members_as_percent_of_their_mean_size": null}, "TASK against HSE06": {"on_each_member's_sign": {"agree": 0, "disagree": 0, "too_close_to_tell": 3}, "on_each_pair's_order": {"agree": 0, "disagree": 0, "too_close_to_tell": 3}, "mean_difference": 1.0, "mean_absolute_difference_as_percent_of_the_mean_size": null, "mean_absolute_difference_in_changes_between_members_as_percent_of_their_mean_size": null}, "LAK against HSE06": {"on_each_member's_sign": {"agree": 0, "disagree": 0, "too_close_to_tell": 3}, "on_each_pair's_order": {"agree": 0, "disagree": 0, "too_close_to_tell": 3}, "mean_difference": 0.667, "mean_absolute_difference_as_percent_of_the_mean_size": null, "mean_absolute_difference_in_changes_between_members_as_percent_of_their_mean_size": null}}}, {"quantity": "the lattice's mean linear strain over the dopants' density, in Å³", "methods_and_checks": ["r²SCAN in VASP 6.6.1 (our patched build): the stress of an ordered supercell, relaxed at the undoped lattice, over the host's stiffness. Against measured lattices, for 17 dopants in Si, Ge, diamond, GaAs, GaSb and two oxides, the median error in the strain over the dopants' density was 0.25 Å³, or 9%, with every sign right, which passed our check. In those oxides, Nb's in SrTiO₃ was 1% too large, and Sn's in In₂O₃ 37% too small. It has no layered host."], "members": [{"member": "C", "r²SCAN": -9.44}, {"member": "O", "note": "It lowers its site's symmetry to the point group 3m. In HSE06, r²SCAN, TASK and LAK it has a moment. In TASK a band edge isn't well defined. In HSE06, r²SCAN and LAK other states lie between the host's edges, so the cell's own gap is narrower.", "r²SCAN": -6.99}, {"member": "Si", "note": "In TASK and LAK it mixes so much with the band that its mass is rough.", "r²SCAN": 0.62}, {"member": "S", "r²SCAN": -2.71}, {"member": "Ge", "note": "In HSE06 it has a moment. In HSE06, r²SCAN, TASK and LAK it mixes so much with the band that its mass is rough.", "r²SCAN": 1.0}, {"member": "Se", "r²SCAN": -0.57}, {"member": "Te", "r²SCAN": 2.95}]}, {"quantity": "the scattering potential for holes, in eV Å³", "methods_and_checks": ["Plane-wave PAW calculations in VASP 6.6.1 (our patched build) of ordered supercells with the undoped lattice, on r²SCAN's structures (with rVV10 in a layered host), with no spin–orbit coupling. Our own script unfolds their bands onto the host's. The array folds host states near the valence edge onto each other, and the dopant's self-consistent potential mixes them. The scattering potential is the root-mean-square matrix element between those that first become nearly level, about 0.17 eV from the edge and 0.55 Å⁻¹ apart, times the cell's volume. Where a second band is nearly level at the same wavevector, the mean includes the element with it too, which may be zero by symmetry. In the Born approximation the rate of scattering between them goes as its square. It isn't a mobility, and says nothing of scattering between other states. It's left out where the dopant mixes them strongly with further levels. It hasn't been checked against measurements."], "members": [{"member": "C", "HSE06": 58.0, "r²SCAN": 54.0, "TASK": 56.0, "LAK": 55.0}, {"member": "Si", "note": "In TASK and LAK it mixes so much with the band that its mass is rough.", "HSE06": 100.0, "r²SCAN": 98.0, "TASK": 110.0, "LAK": 100.0}, {"member": "Ge", "note": "In HSE06 it has a moment. In HSE06, r²SCAN, TASK and LAK it mixes so much with the band that its mass is rough.", "HSE06": 120.0, "r²SCAN": 110.0, "TASK": 130.0, "LAK": 120.0}], "agreement": {"margin": 10.0, "all methods": {"on_each_member's_sign": {"agree": 3, "disagree": 0}, "on_each_pair's_order": {"agree": 3, "disagree": 0}}, "r²SCAN against HSE06": {"on_each_member's_sign": {"agree": 3, "disagree": 0}, "on_each_pair's_order": {"agree": 3, "disagree": 0}, "mean_difference": -5.33, "mean_absolute_difference_as_percent_of_the_mean_size": 5.8, "mean_absolute_difference_in_changes_between_members_as_percent_of_their_mean_size": 12.9}, "TASK against HSE06": {"on_each_member's_sign": {"agree": 3, "disagree": 0}, "on_each_pair's_order": {"agree": 3, "disagree": 0}, "mean_difference": 6.0, "mean_absolute_difference_as_percent_of_the_mean_size": 7.9, "mean_absolute_difference_in_changes_between_members_as_percent_of_their_mean_size": 19.4}, "LAK against HSE06": {"on_each_member's_sign": {"agree": 3, "disagree": 0}, "on_each_pair's_order": {"agree": 3, "disagree": 0}, "mean_difference": -1.0, "mean_absolute_difference_as_percent_of_the_mean_size": 1.1, "mean_absolute_difference_in_changes_between_members_as_percent_of_their_mean_size": 4.8}}}, {"quantity": "the Fermi level's depth into the conduction band, in eV", "methods_and_checks": ["Plane-wave PAW calculations in VASP 6.6.1 (our patched build) of ordered supercells with the undoped lattice, on r²SCAN's structures (with rVV10 in a layered host), with no spin–orbit coupling. Our own script unfolds their bands onto the host's. The rise of the absorption edge, or of the Fermi level over the valence edge, missed our check: for 10 donors in oxides and GaN, HSE06's was always above the measured one, by a median of 0.24 eV, or 82%, and the meta-GGAs' by 0.23 to 0.29 eV. It had the right order in 39 of the 41 pairs of one lab's samples that differ by over 0.05 eV. Between two shapes of cell, for 120 donors and acceptors in r²SCAN, the dopant's effect on the Fermi level differed by a median of 0.006 eV (2% of its depth), and for one in ten by over 0.04 eV (9%). Its effect on the mass differed by under 4% of the mass for nine in ten."], "members": [{"member": "S", "HSE06": 0.334, "r²SCAN": 0.322, "TASK": 0.347, "LAK": 0.292}, {"member": "Se", "HSE06": 0.327, "r²SCAN": 0.318, "TASK": 0.34, "LAK": 0.288}, {"member": "Te", "HSE06": 0.323, "r²SCAN": 0.314, "TASK": 0.33, "LAK": 0.285}], "agreement": {"margin": 0.03, "all methods": {"on_each_member's_sign": {"agree": 3, "disagree": 0}, "on_each_pair's_order": {"agree": 0, "disagree": 0, "too_close_to_tell": 3}}, "r²SCAN against HSE06": {"on_each_member's_sign": {"agree": 3, "disagree": 0}, "on_each_pair's_order": {"agree": 0, "disagree": 0, "too_close_to_tell": 3}, "mean_difference": -0.01, "mean_absolute_difference_as_percent_of_the_mean_size": 3.0, "mean_absolute_difference_in_changes_between_members_as_percent_of_their_mean_size": null}, "TASK against HSE06": {"on_each_member's_sign": {"agree": 3, "disagree": 0}, "on_each_pair's_order": {"agree": 0, "disagree": 0, "too_close_to_tell": 3}, "mean_difference": 0.011, "mean_absolute_difference_as_percent_of_the_mean_size": 3.4, "mean_absolute_difference_in_changes_between_members_as_percent_of_their_mean_size": null}, "LAK against HSE06": {"on_each_member's_sign": {"agree": 3, "disagree": 0}, "on_each_pair's_order": {"agree": 0, "disagree": 0, "too_close_to_tell": 3}, "mean_difference": -0.0397, "mean_absolute_difference_as_percent_of_the_mean_size": 12.1, "mean_absolute_difference_in_changes_between_members_as_percent_of_their_mean_size": null}}}, {"quantity": "the electrons' optical mass, in free electron masses", "methods_and_checks": ["Plane-wave PAW calculations in VASP 6.6.1 (our patched build) of ordered supercells with the undoped lattice, on r²SCAN's structures (with rVV10 in a layered host), with no spin–orbit coupling. Our own script unfolds their bands onto the host's. The masses missed our check against measured plasma energies: for 10 pairs of host and dopant, HSE06's median error was 32%, and the meta-GGAs' 19 to 34%. In HSE06, Mo in In₂O₃ got no mass, and counts as a miss. P in Ge was within 1%, Sn in In₂O₃ about 10% too light, C in GaAs 45% too heavy, and Nb in SrTiO₃ 65% too light. Two labs' masses for Al in ZnO themselves differ by a factor of 1.8. Between two shapes of cell, for 120 donors and acceptors in r²SCAN, the dopant's effect on the Fermi level differed by a median of 0.006 eV (2% of its depth), and for one in ten by over 0.04 eV (9%). Its effect on the mass differed by under 4% of the mass for nine in ten."], "members": [{"member": "S", "HSE06": 0.398, "r²SCAN": 0.415, "TASK": 0.389, "LAK": 0.44}, {"member": "Se", "HSE06": 0.392, "r²SCAN": 0.41, "TASK": 0.384, "LAK": 0.434}, {"member": "Te", "HSE06": 0.388, "r²SCAN": 0.406, "TASK": 0.378, "LAK": 0.43}], "agreement": {"margin": 0.03, "all methods": {"on_each_member's_sign": {"agree": 3, "disagree": 0}, "on_each_pair's_order": {"agree": 0, "disagree": 0, "too_close_to_tell": 3}}, "r²SCAN against HSE06": {"on_each_member's_sign": {"agree": 3, "disagree": 0}, "on_each_pair's_order": {"agree": 0, "disagree": 0, "too_close_to_tell": 3}, "mean_difference": 0.0177, "mean_absolute_difference_as_percent_of_the_mean_size": 4.5, "mean_absolute_difference_in_changes_between_members_as_percent_of_their_mean_size": null}, "TASK against HSE06": {"on_each_member's_sign": {"agree": 3, "disagree": 0}, "on_each_pair's_order": {"agree": 0, "disagree": 0, "too_close_to_tell": 3}, "mean_difference": -0.009, "mean_absolute_difference_as_percent_of_the_mean_size": 2.3, "mean_absolute_difference_in_changes_between_members_as_percent_of_their_mean_size": null}, "LAK against HSE06": {"on_each_member's_sign": {"agree": 3, "disagree": 0}, "on_each_pair's_order": {"agree": 0, "disagree": 0, "too_close_to_tell": 3}, "mean_difference": 0.042, "mean_absolute_difference_as_percent_of_the_mean_size": 10.7, "mean_absolute_difference_in_changes_between_members_as_percent_of_their_mean_size": null}}}, {"quantity": "the electrons' optical mass over that of the undoped host's rigid bands with as many, less one, in %", "methods_and_checks": ["Plane-wave PAW calculations in VASP 6.6.1 (our patched build) of ordered supercells with the undoped lattice, on r²SCAN's structures (with rVV10 in a layered host), with no spin–orbit coupling. Our own script unfolds their bands onto the host's. Between two shapes of cell, for 120 donors and acceptors in r²SCAN, the dopant's effect on the Fermi level differed by a median of 0.006 eV (2% of its depth), and for one in ten by over 0.04 eV (9%). Its effect on the mass differed by under 4% of the mass for nine in ten."], "members": [{"member": "S", "HSE06": 0.0, "r²SCAN": 2.0, "TASK": 1.0, "LAK": 2.0}, {"member": "Se", "HSE06": -1.0, "r²SCAN": 1.0, "TASK": -1.0, "LAK": 1.0}, {"member": "Te", "HSE06": -2.0, "r²SCAN": -1.0, "TASK": -2.0, "LAK": 0.0}], "agreement": {"margin": 8.0, "all methods": {"on_each_member's_sign": {"agree": 0, "disagree": 0, "too_close_to_tell": 3}, "on_each_pair's_order": {"agree": 0, "disagree": 0, "too_close_to_tell": 3}}, "r²SCAN against HSE06": {"on_each_member's_sign": {"agree": 0, "disagree": 0, "too_close_to_tell": 3}, "on_each_pair's_order": {"agree": 0, "disagree": 0, "too_close_to_tell": 3}, "mean_difference": 1.67, "mean_absolute_difference_as_percent_of_the_mean_size": null, "mean_absolute_difference_in_changes_between_members_as_percent_of_their_mean_size": null}, "TASK against HSE06": {"on_each_member's_sign": {"agree": 0, "disagree": 0, "too_close_to_tell": 3}, "on_each_pair's_order": {"agree": 0, "disagree": 0, "too_close_to_tell": 3}, "mean_difference": 0.333, "mean_absolute_difference_as_percent_of_the_mean_size": null, "mean_absolute_difference_in_changes_between_members_as_percent_of_their_mean_size": null}, "LAK against HSE06": {"on_each_member's_sign": {"agree": 0, "disagree": 0, "too_close_to_tell": 3}, "on_each_pair's_order": {"agree": 0, "disagree": 0, "too_close_to_tell": 3}, "mean_difference": 2.0, "mean_absolute_difference_as_percent_of_the_mean_size": null, "mean_absolute_difference_in_changes_between_members_as_percent_of_their_mean_size": null}}}, {"quantity": "the scattering potential for electrons, in eV Å³", "methods_and_checks": ["Plane-wave PAW calculations in VASP 6.6.1 (our patched build) of ordered supercells with the undoped lattice, on r²SCAN's structures (with rVV10 in a layered host), with no spin–orbit coupling. Our own script unfolds their bands onto the host's. The array folds host states near the conduction edge onto each other, and the dopant's self-consistent potential mixes them. The scattering potential is the root-mean-square matrix element between those that first become nearly level, about 0.00 eV from the edge and 1.11 Å⁻¹ apart, times the cell's volume. Where a second band is nearly level at the same wavevector, the mean includes the element with it too, which may be zero by symmetry. In the Born approximation the rate of scattering between them goes as its square. It isn't a mobility, and says nothing of scattering between other states. It's left out where the dopant mixes them strongly with further levels. It hasn't been checked against measurements."], "members": [{"member": "S", "HSE06": 54.0, "r²SCAN": 37.0, "TASK": 32.0, "LAK": 41.0}, {"member": "Se", "HSE06": 73.0, "r²SCAN": 56.0, "TASK": 66.0, "LAK": 57.0}, {"member": "Te", "HSE06": 90.0, "r²SCAN": 73.0, "TASK": 97.0, "LAK": 71.0}], "agreement": {"margin": 10.0, "all methods": {"on_each_member's_sign": {"agree": 3, "disagree": 0}, "on_each_pair's_order": {"agree": 3, "disagree": 0}}, "r²SCAN against HSE06": {"on_each_member's_sign": {"agree": 3, "disagree": 0}, "on_each_pair's_order": {"agree": 3, "disagree": 0}, "mean_difference": -17.0, "mean_absolute_difference_as_percent_of_the_mean_size": 23.5, "mean_absolute_difference_in_changes_between_members_as_percent_of_their_mean_size": 0.0}, "TASK against HSE06": {"on_each_member's_sign": {"agree": 3, "disagree": 0}, "on_each_pair's_order": {"agree": 3, "disagree": 0}, "mean_difference": -7.33, "mean_absolute_difference_as_percent_of_the_mean_size": 16.6, "mean_absolute_difference_in_changes_between_members_as_percent_of_their_mean_size": 80.6}, "LAK against HSE06": {"on_each_member's_sign": {"agree": 3, "disagree": 0}, "on_each_pair's_order": {"agree": 3, "disagree": 0}, "mean_difference": -16.0, "mean_absolute_difference_as_percent_of_the_mean_size": 22.1, "mean_absolute_difference_in_changes_between_members_as_percent_of_their_mean_size": 16.7}}}]}